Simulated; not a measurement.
{"fragment": "CHOH", "formula": "CH2O", "face": "δ-Ni₂Si(100)", "about": "Part of a network of reactions for the thermal atomic layer deposition of Ni2Si on itself. The slab was cut from the crystal at rev-vdW-DF2's lattice (a = 5.016, b = 3.715, c = 7.040 Å), and is 6.9 Å thick, with its lowest 44% of atoms held and Ni outermost. In rev-vdW-DF2 it had the lowest surface energy, by only 1 to 3%, of 57 endings of 9 low-index faces that aren't polar, each in its smallest cell, at chemical potentials midway between those of the film's equilibria with its two neighbouring solids. In rev-vdW-DF2's tests of this slab with Cl, CO and an adatom, a finer k-mesh than the energies' moved an energy of adsorption by up to 0.007 eV (0.5%), a wider cell (where the site was the same) by 0.009 eV (0.7%), and more held layers by 0.07 eV (5.0%), where the percentages are of those energies' mean size. The film is taken to be this form of the crystal, though it may grow in another, or be amorphous.", "method": "Plane-wave PAW DFT. rev-vdW-DF2 made the structures and vibrations, from starts that learned potentials proposed, and r²SCAN+rVV10, optB88-vdW and RPBE are single points on those structures. optB88-vdW is close kin to rev-vdW-DF2, so their agreement shows little, and RPBE has no dispersion, so it binds large fragments too weakly. A star marks what is adsorbed. Each fragment is alone in its cell on a clean face, where a film that grows is crowded and rough. Energies are electronic, with no zero-point energy unless they say so. The slab is Ni48Si24, with its lowest 32 atoms held, in a cell of 1.05 nm² by 22.5 Å, with a dipole correction. Its k-mesh is 2×2 shifted for structures and 3×3 for energies, which are extrapolated from a Gaussian smearing of 0.2 eV. Each energy had a search for lower electronic states. rev-vdW-DF2's also tested for a magnet, and the other methods have spin only where it found one. Free molecules and solids were relaxed in rev-vdW-DF2 too, in cells and meshes of their own, and each method has one cutoff for them and the slab. Atoms count as bonded within 1.22 times the sum of their covalent radii plus 0.1 Å, and hollows of different stacking aren't told apart. Wavenumbers are with the slab held still, so by the reduced mass the stretch of a bond to one of its atoms is too low, by up to about half where that atom is much the lighter.", "search": "The learned potential PET-MAD relaxed 40 starts, which were made by docking it at random sites. It then tried 16 changes to the lowest. Another learned potential relaxed 96 more starts. DFT relaxed 5 of the proposed structures.", "known_errors": ["Against 9 binding energies of H, O and small molecules on Ru, Rh and Ir, derived from measurements, the mean absolute error was 0.33 eV (29% of the mean size) in rev-vdW-DF2, 0.49 (43%) in r²SCAN+rVV10, 0.33 (29%) in optB88-vdW and 0.29 (25%) in RPBE. In rev-vdW-DF2, all of them were too strong. RPBE's error is mostly that of NH₃ and two alkanes, which it binds too weakly or not at all. In rev-vdW-DF2, 7 differences between them of over 0.2 eV (0.61 on average) were 25% off, and 100% had the right sign. So rev-vdW-DF2 missed our pass mark (0.2 eV and 25%, with differences under 50% off and 85% right in sign). Trends between faces are barely tested. No measured case had a halogen, a precursor or a large ligand, or was on Mo or a compound.", "A random 75 early fragments were searched again, about three times as hard and from another seed. In rev-vdW-DF2 that found a state over 0.1 eV lower (3% of a mean formation energy) in 6 of them, by at most 0.8 eV. The larger ones among them had had about 50 to 65 starts on PET-MAD, where later ones have 112."], "formation_energy_eV": {"reaction": "CH4(g) + H2O(g) → CHOH* + 2 H2(g)", "rev-vdW-DF2": 1.6, "r²SCAN+rVV10": 1.73, "optB88-vdW": 1.57, "RPBE": 2.21, "range": "0.64 eV, 36% of their mean size (0.16 eV without RPBE)", "signs": "agree"}, "in_rev-vdW-DF2": {"bonded": "C to 1 Ni and 1 Si", "bonds_to_the_slab_Å": {"C1–Si(s)": [1.93], "C1–Ni(s)": [2.01]}, "own_bonds_Å": {"C1–H2": 1.1, "C1–O3": 1.36, "O3–H4": 0.99}, "bader_charge_e": -0.57, "bader_charges_e": {"C1": -0.13, "H2": 0.06, "O3": -1.05, "H4": 0.54}, "work_function_eV": {"clean": 4.95, "with_it": 4.99}, "d_band_centre_of_the_bonded_atoms_when_clean_eV": -1.64, "largest_move_of_a_slab_atom_Å": 0.11, "wavenumbers_cm-1": "83 149 279 318 472 516 820 1099 1186 1355 2994 3383", "poses_and_their_eV_above_it_on_the_structures_mesh": [["C to 1 Ni and 1 Si", 0.0], ["C to 1 Ni", 0.05], ["C to 2 Ni", 0.06], ["C to 2 Ni; O to 1 Ni", 0.33]], "structure_Å": "C1 0.00 0.00 0.99; H2 -0.70 0.63 1.56; O3 0.67 -0.83 1.83; H4 1.28 -1.40 1.31; Si(s) 0.79 0.85 -0.55; Ni(s) -0.85 -0.87 -0.62"}, "run_times": ["a search for a fragment's poses with the learned potential PET-MAD (76 atoms): 141 s on 16 vCPUs (AMD EPYC).", "relaxations with a learned potential, and not DFT (76 atoms): 22 s on one shared H100.", "rev-vdW-DF2 relaxation of a slab, 6 runs (72 to 76 atoms): 23 to 142 s each on 16 vCPUs (AMD EPYC).", "rev-vdW-DF2 single point on a slab, with a search for lower electronic states, 4 runs (72 to 76 atoms): 21 to 349 s each on 16 vCPUs (AMD EPYC).", "r²SCAN+rVV10 single point on a slab, with a search for lower electronic states, 2 runs (72 to 76 atoms): 89 to 157 s each on 16 vCPUs (AMD EPYC).", "optB88-vdW single point on a slab, with a search for lower electronic states, 2 runs (72 to 76 atoms): 32 to 47 s each on 16 vCPUs (AMD EPYC).", "RPBE single point on a slab, with a search for lower electronic states, 2 runs (72 to 76 atoms): 26 to 37 s each on 16 vCPUs (AMD EPYC).", "rev-vdW-DF2 force constants of an adsorbate by finite differences in the DFT code (76 atoms): 311 s on 16 vCPUs (AMD EPYC)."]}